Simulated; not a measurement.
{"formula": "PtHg4", "space_group": "Im-3m", "property": "surface energy and work function", "of": {"face": "(1 0 0)", "termination": "half a plane of Pt, with 4 Hg at 1.57 Å beneath it as cut"}, "method": {"name": "r²SCAN on a slab", "program": "dft", "known_error": "In our r²SCAN tests, work functions were 0.2 eV too low on average and up to 0.7 (37 faces of 16 crystals), and five elements' mean surface energies within 21% of measurement; compounds' are untested."}, "notes": ["The surface stress is rough: in our test on one face of a metal, it went from 0.8 to 1.9 N/m with the mesh and the thickness.", "The cut leaves half of one plane on each side, and a face that ends in a whole plane can have very different values.", "The cut breaks 10.1 Hg–Hg (3.14 Å) and 10.1 Pt–Hg (2.72 Å) bonds per nm², for the two new faces together.", "The slab is bare and stoichiometric. A learned potential (PET-OMat) chose its cut and starting positions, from which r²SCAN relaxed it. A reconstruction may have been missed, and no other thickness was tried.", "The values leave out spin–orbit coupling."], "values": {"surface_energy_J_per_m2": 0.84, "work_function_eV": 4.41, "tensile_surface_stress_averaged_over_directions_N_per_m": 0.0, "outer_atoms_move_out_from_slab_middle_A": {"Pt": -0.27}}, "structure": {"cell": {"a": 6.284}, "sites": [["Pt", "2a", 0, 0, 0], ["Hg", "8c", 0.25, 0.25, 0.25]], "relaxed_in": "r²SCAN", "starting_structure": "a measured one from the Crystallography Open Database", "slab": {"atoms": 50, "thickness_A": 15.7, "surface_cell": {"a": 8.89, "b": 8.89, "gamma": 90.0}}}, "ground_state": {"method": "r²SCAN", "program": "dft", "energy_above_hull_meV_per_atom": 0, "magnetic_order": "none"}, "notes_on_the_results": {"notes": ["Another cut of this face gives 0.8 J/m²."]}, "run_times": {"this_property": ["The learned potential PET-OMat, first guess at the structure, which DFT may not use (5 atoms): 7 s on 4 vCPUs (AMD EPYC).", "The learned potential PET-OMat, screening and relaxations of candidate slabs, 3 runs (at most 112 atoms): from 30 s (1 face) to 3.5 min (7 faces) on 16 vCPUs, summing to 6.7 min.", "r²SCAN relaxation in a fixed cell, 4 runs (cell with vacuum): from 31 s (15 atoms, 49 k-points, 5 steps) to 3.9 min (30 atoms, 35 k-points, 9 steps) on 16 vCPUs (Intel Xeon), summing to 7.8 min.", "r²SCAN single point, 6 runs: from 24 s (10 atoms, 1,029 k-points) to 3.1 min (50 atoms, 49 k-points, cell with vacuum) on 16 vCPUs (Intel Xeon), summing to 9.2 min.", "r²SCAN single point, 2 runs (5 atoms): 53 s (1,500 k-points) and 59 s (1,701 k-points) on 4 vCPUs (Intel Xeon).", "Together these used 6.4 vCPU-hours.", "These runs were for 4 cuts of its faces together."]}}